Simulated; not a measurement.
{"formula": "Rb2BrClF8", "space_group": "Immm", "property": "Bader charges", "method": {"name": "r²SCAN, with Bader's analysis of the density", "program": "our DFT code", "known_error": "In our tests on over 100 crystals, our DFT code's and VASP's mean charges of an element differed by 0.01 e in the median, and by about 0.3 e at most, in perchlorates, where our DFT code's match a calculation with all the electrons."}, "notes": ["Sites are numbered by element in the order of the structure's list, and are given only where an element's atoms differ by 0.05 e or more.", "A Bader charge is not an oxidation state: in a salt it's usually smaller, and in an alloy it also counts how the atoms share the space.", "Our own script averages the atoms' charges, and gives any maximum of the density on a bond between two like atoms of a non-metal or metalloid to those atoms.", "The remaining notes are on the crystal's structure and ground state.", "The gap of a halide in r²SCAN is typically 25 to 35% too narrow, by our tests."], "values": {"mean_charges_e": {"Rb": 0.94, "Br": 1.52, "Cl": 1.22, "F": -0.58}, "charges_of_unlike_sites_e": {"F1": -0.61, "F2": -0.62, "F3": -0.54}, "mean_basin_volumes_Å3": {"Rb": 25.8, "Br": 19.4, "Cl": 12.9, "F": 15.0}}, "structure": {"cell": {"a": 5.308, "b": 6.594, "c": 11.707}, "sites": [["Rb", "4i", 0, 0, 0.2857], ["Br", "2b", 0, 0.5, 0.5], ["Cl", "2d", 0.5, 0, 0.5], ["F", "4h", 0, 0.2117, 0.5], ["F", "4j", 0.5, 0, 0.1643], ["F", "8l", 0, 0.3073, 0.1111]], "relaxed_in": "r²SCAN", "starting_structure": "a calculated one, made by putting other elements into a structure from the Materials Project or the Crystallography Open Database and relaxing it with the learned potential PET-OMat"}, "ground_state": {"method": "r²SCAN", "program": "our DFT code", "energy_above_hull_meV_per_atom": 22, "magnetic_order": "none"}, "run_times": {"this_property": ["Our DFT code, r²SCAN single point with Bader charges (12 atoms, 240 k-points): 23 s on 4 vCPUs (Intel Xeon)."]}}